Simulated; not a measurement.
{"formula": "MgRu2Zn", "space_group": "P4mm", "property": "relaxed structure and formation energy", "method": {"name": "r²SCAN", "program": "dft", "known_error": "On alloys and other crystals with few anions or none in our tests, it missed measured formation enthalpies by 0.05 eV per atom and volumes by 1.5% on average. Its competing phases and elements may have used any of our builds. Put on one zero, their energies agreed within 0.13 meV per atom in nine of ten, but about one magnetic run in fifty ended in another state."}, "notes": ["A learned potential took the relaxation's first steps, and DFT finished it. No distortion of lower symmetry was looked for, except any that an order of spins or orbitals brings, so the crystal may be unstable against one.", "The hull is built from a list of measured and predicted phases of these elements, in the same method. Most of those were relaxed by a learned potential and then loosely by DFT, which in a few left the potential's cell as it was.", "In our tests the cohesive energies of 22 transition metals missed by 0.4 eV per atom on average, and a compound carries its elements' errors in proportion.", "The states at the Fermi level are averaged over about 0.1 eV.", "A label such as Ru1 counts that element's sites, in the structure's order.", "The formation energy is relative to hcp Mg, hcp Ru and hcp Zn.", "Our list of phases has no other structure of this formula, so none was compared."], "structure": {"cell": {"a": 2.93, "c": 6.751}, "sites": [["Mg", "1a", 0, 0, 0], ["Ru", "1a", 0, 0, 0.4898], ["Ru", "1b", 0.5, 0.5, 0.2609], ["Zn", "1b", 0.5, 0.5, 0.7237]], "relaxed_in": "r²SCAN", "before_relaxation": {"source": "a calculated one from the Alexandria database", "space_group": "P4mm", "cell": {"a": 2.943, "c": 6.912}, "sites": [["Mg", "1a", 0, 0, 0], ["Ru", "1a", 0, 0, 0.4863], ["Ru", "1b", 0.5, 0.5, 0.258], ["Zn", "1b", 0.5, 0.5, 0.7211]]}}, "values": {"formation_energy_eV_per_atom": -0.049, "energy_above_hull_meV_per_atom": 89, "cohesive_energy_eV_per_atom": 3.99, "band_gap_eV": 0.0, "states_at_fermi_level_per_eV_per_atom": 0.31, "unenhanced_sommerfeld_coefficient_mJ_per_K2_per_mol_of_atoms": 0.73, "density_g_per_cm3": 8.36, "volume_Å3_per_atom": 14.49, "magnetic_order": "none", "dimensions_of_bonding": 3, "is_polar": true, "nearest_neighbours_Å": {"Ru–Ru": 2.58, "Ru–Zn": 2.61, "Mg–Ru": 2.72}, "neighbours": {"Mg": "4 Ru at 2.72 Å, 4 Zn at 2.79 Å and 4 Mg at 2.93 Å", "Ru1": "8 Ru (4 at 2.58 and 4 at 2.93 Å) and 4 Zn at 2.61 Å", "Ru2": "8 Ru (4 at 2.58 and 4 at 2.93 Å) and 4 Mg at 2.72 Å", "Zn": "4 Ru at 2.61 Å, 4 Mg at 2.79 Å and 4 Zn at 2.93 Å"}, "lowest_mixture_of_other_formulas": [{"formula": "Mg2RuZn3", "space_group": "R-3m", "share_of_atoms": 0.5, "formation_energy_eV_per_atom": -0.238, "structure_is_from": "Alexandria"}, {"formula": "Ru", "share_of_atoms": 0.361}, {"formula": "Mg3Ru2", "space_group": "P4_132", "share_of_atoms": 0.139, "formation_energy_eV_per_atom": -0.138, "structure_is_from": "the Materials Project"}], "energy_above_that_mixture_meV_per_atom": 89}, "notes_on_the_results": {"notes": ["No lower state came from starting with parallel spins."]}, "run_times": {"relaxation_and_ground_state": ["The learned potential PET-MAD, first guess at the structure, which DFT may not use (4 atoms): 10 s on 4 vCPUs (Intel Xeon).", "r²SCAN single point, 4 runs (4 atoms): from 6 s (576 k-points, light settings) to 15 s (576 k-points, spin-polarised, light settings) on 4 vCPUs (Intel Xeon), summing to 42 s.", "r²SCAN relaxation, 2 runs (4 atoms, 648 k-points): 9 s (2 steps) and 19 s (9 steps) on 4 vCPUs (Intel Xeon).", "r²SCAN relaxation (4 atoms, 3,584 k-points, 7 steps): 35 s on 16 vCPUs (Intel Xeon).", "r²SCAN single point with band energies (4 atoms, 726 k-points, bands at 325 k-points): 13 s on 4 vCPUs (Intel Xeon).", "Together these used 16 vCPU-minutes."]}}